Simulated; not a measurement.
{"formula": "C16H24N2NiO14S2", "space_group": "P-1", "property": "band gap", "method": {"name": "HSE06, without phonons or spin–orbit coupling", "program": "dft", "known_error": "In our tests on 44 magnetic insulators of 3d metals, HSE06 missed the measured gap, mostly an edge of absorption, by 0.7 eV on average, and was usually too wide."}, "notes": ["The least direct gap is taken within one spin.", "Coordinates of k are in the reciprocal axes of the conventional cell.", "The remaining notes are on the crystal's structure and ground state.", "r²SCAN+rVV10 can choose the wrong magnetic order, or give one to a crystal that really has none."], "caution": "The crystal's structure or ground state is in some doubt; see the notes after the results.", "structure": {"cell": {"a": 7.232, "b": 7.339, "c": 11.374, "alpha": 98.51, "beta": 98.05, "gamma": 110.3}, "sites": [["N", "2i", 0.1691, 0.7271, 0.3406], ["H", "2i", 0.03, 0.3344, 0.2988], ["H", "2i", 0.0533, 0.2568, 0.8659], ["H", "2i", 0.0951, 0.1331, 0.4437], ["H", "2i", 0.1876, 0.7649, 0.9397], ["H", "2i", 0.1968, 0.3811, 0.9857], ["H", "2i", 0.2623, 0.9471, 0.8794], ["H", "2i", 0.2011, 0.0573, 0.2231], ["H", "2i", 0.337, 0.0273, 0.1354], ["H", "2i", 0.3943, 0.8685, 0.5644], ["H", "2i", 0.3702, 0.5018, 0.2172], ["H", "2i", 0.4315, 0.4799, 0.8612], ["H", "2i", 0.4615, 0.6699, 0.7085], ["Ni", "1a", 0, 0, 0], ["C", "2i", 0.1243, 0.4049, 0.3884], ["C", "2i", 0.1608, 0.2938, 0.4696], ["C", "2i", 0.2104, 0.6121, 0.4242], ["C", "2i", 0.2845, 0.3865, 0.5855], ["C", "2i", 0.331, 0.7079, 0.539], ["C", "2i", 0.368, 0.5952, 0.6195], ["C", "2i", 0.4242, 0.7266, 0.112], ["C", "2i", 0.5008, 0.3939, 0.809], ["O", "2i", 0.0695, 0.6377, 0.2373], ["O", "2i", 0.139, 0.2437, 0.9358], ["O", "2i", 0.1403, 0.8545, 0.8977], ["O", "2i", 0.2323, 0.9103, 0.3728], ["O", "2i", 0.2391, 0.0922, 0.1486], ["O", "2i", 0.2894, 0.6283, 0.0194], ["O", "2i", 0.5031, 0.0868, 0.8556], ["S", "2i", 0.3231, 0.2269, 0.6759]], "relaxed_in": "r²SCAN+rVV10", "starting_structure": "a measured one from the Crystallography Open Database"}, "values": {"band_gap_eV": 2.15, "gap_type": "indirect, but nearly direct", "valence_top_at": "zone-boundary point k = (0.5, 0, −0.5)", "conduction_bottom_at": "zone-boundary point k = (0.5, −0.5, 0.5)", "least_direct_gap_eV": 2.17, "least_direct_gap_at": "zone-boundary point k = (0.5, −0.5, 0.5)"}, "ground_state": {"method": "r²SCAN+rVV10", "program": "dft", "energy_above_hull_meV_per_atom": 260, "band_gap_eV": 1.49, "magnetic_order": "ferromagnetic", "kind_of_order_is_decided_in_this_method": false}, "notes_on_the_results": {"notes": ["Both edges belong to the minority spin.", "The remaining notes are on the crystal's structure and ground state.", "Its volume ends 5% smaller than in the measured structure from which it began. The calculation leaves out thermal and zero-point expansion.", "The magnetic order is undecided, since the lowest states are too close to rank with confidence. The spins lie 7.2 Å or more apart and hardly couple, so they would be paramagnetic at all but the lowest temperatures."]}, "run_times": {"this_property": ["HSE06 single point with band energies (59 atoms, 18 k-points, bands at 6 k-points, spin-polarised): 63 s on 32 vCPUs (AMD EPYC)."]}}